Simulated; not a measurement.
{"series": "cyclo[C(CHCH)CHCHCHCHCH]* + O* → cyclo[C(CHCH)CCHCHCHCH]* + OH*, on the clean faces of conductors", "what_changes": "the face", "about": "These values are gathered from the members' own records, and the series may have further members that aren't given here. A pair of members is compared in the methods that have both. The methods disagree on it if two put it in opposite orders, each by more than any stated margin, and it's otherwise too close to tell if one is within that margin. Signs are counted likewise. A percentage is null where the mean size is within the margin. Agreement between methods doesn't show that they're right.", "quantities": [{"quantity": "the reaction's energy, in eV", "methods_and_checks": ["Plane-wave PAW DFT. rev-vdW-DF2 made the structures and vibrations, from starts that learned potentials proposed, and r²SCAN+rVV10, optB88-vdW and RPBE are single points on those structures. optB88-vdW is close kin to rev-vdW-DF2, so their agreement shows little, and RPBE has no dispersion, so it binds large fragments too weakly. A star marks what is adsorbed. Each fragment is alone in its cell on a clean face, where a film that grows is crowded and rough. Energies are electronic, with no zero-point energy unless they say so. Against 9 binding energies of H, O and small molecules on Ru, Rh and Ir, derived from measurements, the mean absolute error was 0.33 eV (29% of the mean size) in rev-vdW-DF2, 0.49 (43%) in r²SCAN+rVV10, 0.33 (29%) in optB88-vdW and 0.29 (25%) in RPBE. In rev-vdW-DF2, all of them were too strong. RPBE's error is mostly that of NH₃ and two alkanes, which it binds too weakly or not at all. In rev-vdW-DF2, 7 differences between them of over 0.2 eV (0.61 on average) were 25% off, and 100% had the right sign. So rev-vdW-DF2 missed our pass mark (0.2 eV and 25%, with differences under 50% off and 85% right in sign). Trends between faces are barely tested. No measured case had a halogen, a precursor or a large ligand, or was on Mo or a compound."], "members": [{"member": "Mo(321)", "rev-vdW-DF2": 0.58, "r²SCAN+rVV10": 0.65, "optB88-vdW": 0.69, "RPBE": 0.79}, {"member": "Ru(10-15)", "rev-vdW-DF2": 0.29, "r²SCAN+rVV10": 0.21, "optB88-vdW": 0.38, "RPBE": 0.54}], "agreement": {"margin": 0.05, "all methods but RPBE": {"on_each_member's_sign": {"agree": 2, "disagree": 0}, "on_each_pair's_order": {"agree": 1, "disagree": 0}}, "all methods": {"on_each_member's_sign": {"agree": 2, "disagree": 0}, "on_each_pair's_order": {"agree": 1, "disagree": 0}}, "r²SCAN+rVV10 against rev-vdW-DF2": {"on_each_member's_sign": {"agree": 2, "disagree": 0}, "on_each_pair's_order": {"agree": 1, "disagree": 0}, "mean_difference": -0.005, "mean_absolute_difference_as_percent_of_the_mean_size": 17.2, "mean_absolute_difference_in_changes_between_members_as_percent_of_their_mean_size": 51.7}, "optB88-vdW against rev-vdW-DF2": {"on_each_member's_sign": {"agree": 2, "disagree": 0}, "on_each_pair's_order": {"agree": 1, "disagree": 0}, "mean_difference": 0.1, "mean_absolute_difference_as_percent_of_the_mean_size": 23.0, "mean_absolute_difference_in_changes_between_members_as_percent_of_their_mean_size": 6.9}, "RPBE against rev-vdW-DF2": {"on_each_member's_sign": {"agree": 2, "disagree": 0}, "on_each_pair's_order": {"agree": 1, "disagree": 0}, "mean_difference": 0.23, "mean_absolute_difference_as_percent_of_the_mean_size": 52.9, "mean_absolute_difference_in_changes_between_members_as_percent_of_their_mean_size": 13.8}}}, {"quantity": "the barrier, as the rise from the reactants to the highest of them, the top and the products, in eV", "methods_and_checks": ["Plane-wave PAW DFT. rev-vdW-DF2 made the structures and vibrations, from starts that learned potentials proposed, and r²SCAN+rVV10, optB88-vdW and RPBE are single points on those structures. optB88-vdW is close kin to rev-vdW-DF2, so their agreement shows little, and RPBE has no dispersion, so it binds large fragments too weakly. A star marks what is adsorbed. Each fragment is alone in its cell on a clean face, where a film that grows is crowded and rough. Energies are electronic, with no zero-point energy unless they say so. Against 15 barriers of small molecules on Ru, Rh, Ir and NiAl, derived from measurements (three are those of functionals that match molecular beams, one of them RPBE), the mean absolute error was 0.41 eV (46% of the mean size) in rev-vdW-DF2, 0.50 (55%) in r²SCAN+rVV10, 0.35 (39%) in optB88-vdW and 0.16 (18%) in RPBE. On average rev-vdW-DF2 put the 7 from the gas 0.56 eV (77%) too low, the 5 splittings on the surface 0.29 eV (31%) too low and the 3 recombinations 0.28 eV (22%) too high. In rev-vdW-DF2, 29 differences between them of over 0.2 eV (0.87 on average) were 58% off, and 86% had the right sign. So rev-vdW-DF2 missed our pass mark (0.2 eV and 25%, with differences under 50% off and 85% right in sign). RPBE met it. Trends between faces are barely tested. No measured case had a halogen, a precursor or a large ligand, or was on Mo or a silicide."], "members": [{"member": "Mo(321)", "note": "The minimum just before the top, with the reactants side by side, lies 0.16 eV below them apart, so the barrier from there is that much higher.", "rev-vdW-DF2": 1.4, "r²SCAN+rVV10": 1.45, "optB88-vdW": 1.42, "RPBE": 1.39}, {"member": "Ru(10-15)", "rev-vdW-DF2": 1.66, "r²SCAN+rVV10": 1.72, "optB88-vdW": 1.78, "RPBE": 2.04}], "agreement": {"margin": 0.05, "all methods but RPBE": {"on_each_member's_sign": {"agree": 2, "disagree": 0}, "on_each_pair's_order": {"agree": 1, "disagree": 0}}, "all methods": {"on_each_member's_sign": {"agree": 2, "disagree": 0}, "on_each_pair's_order": {"agree": 1, "disagree": 0}}, "r²SCAN+rVV10 against rev-vdW-DF2": {"on_each_member's_sign": {"agree": 2, "disagree": 0}, "on_each_pair's_order": {"agree": 1, "disagree": 0}, "mean_difference": 0.055, "mean_absolute_difference_as_percent_of_the_mean_size": 3.6, "mean_absolute_difference_in_changes_between_members_as_percent_of_their_mean_size": 3.8}, "optB88-vdW against rev-vdW-DF2": {"on_each_member's_sign": {"agree": 2, "disagree": 0}, "on_each_pair's_order": {"agree": 1, "disagree": 0}, "mean_difference": 0.07, "mean_absolute_difference_as_percent_of_the_mean_size": 4.6, "mean_absolute_difference_in_changes_between_members_as_percent_of_their_mean_size": 38.5}, "RPBE against rev-vdW-DF2": {"on_each_member's_sign": {"agree": 2, "disagree": 0}, "on_each_pair's_order": {"agree": 1, "disagree": 0}, "mean_difference": 0.185, "mean_absolute_difference_as_percent_of_the_mean_size": 12.7, "mean_absolute_difference_in_changes_between_members_as_percent_of_their_mean_size": 150.0}}}]}